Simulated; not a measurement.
{"material": "amorphous In₄₉Sn₂₈Si₂₃ oxide", "family": "amorphous oxide semiconductors", "design": {"base": "In", "second": "Sn", "second_percent": 28, "third": "Si", "third_percent": 23, "fourth": null, "fourth_percent": 0}, "nominal_atomic_percent": {"In": 17.79, "O": 63.7, "Si": 8.35, "Sn": 10.16}, "method": "The learned potential PET-MAD-S 1.6 cooled 6 melts of about 101 atoms (starting temperature 3200 to 4400 K) at 71 to 96 K/ps, with its pressure corrected to DFT's, to 45% of their starting temperature, and then to 300 K in a few ps. r²SCAN+rVV10 then relaxed each glass's atoms and volume at 0 K. Springs kept the hot anions from pairing. So fast a quench leaves more disorder than a real glass has, and the composition may really crystallise or unmix. VASP then calculated the cells in r²SCAN+rVV10 at one k-point, without spin. A cell counts as relaxed if no force is over 0.15 eV/Å. A learned potential proposes how the ions follow a strain or a field, and directions in which it slides are pinned. That can leave one cell's modulus a fifth too high. The moduli are Voigt's averages, an upper bound. Neighbours are counted within 1.32 times the cation's usual distance to its three nearest anions, and their means are over the cations. The mean bond length averages each kind of bond's median. The formation energy is from the elements' crystals and molecules, whose runs had their own cutoff and k-meshes, with no correction. The electrons' responses are plain r²SCAN's. ε∞ is from our DFT code, by perturbation theory on a 3×3×3 mesh, with the cells as VASP had relaxed them. The ions' part of κ is VASP's, with Born charges from a finite field at one k-point. The spectrum is VASP's, of independent electrons on a 3×3×3 mesh, with the empty bands raised by HSE06's shift. Tauc's line is fitted where α is 30,000 to 200,000 per cm, and no gap is given where it ends well below the cells' lowest transitions. The index is at 633 nm, from our DFT code's ε∞, with that spectrum's dispersion.", "check_against_measurements": {"summary": "Against measurements on dense films and bulk glasses of oxides and oxynitrides, this method's mean error, and its root-mean-square error in a change, were: density 1% low and 5% (45 cases); Young's modulus 18% low and 21% (29 cases); index 1% high and 3% (34 cases); dielectric constant κ 3% low and 37% (76 cases); Tauc gap 13% low and 23% (31 cases, and 1 with no value). Over amorphous materials of all sorts, they were 1% high and 2% for 50 bond lengths, and 1% high and 13% for 53 coordination numbers. No formation energy or thermal conductivity was compared. Those cases had ε∞ from VASP's finite field at one k-point, so the index and κ with our DFT code's ε∞ haven't been compared with measurements.", "properties": {"density": {"bar": "met", "least_change_taken_as_resolved": "12%"}, "Young's modulus": {"bar": "missed, with an error in a change of 21% (23% among films), against a bar of 11% and 64% for predicting no change", "least_change_taken_as_resolved": "26%"}, "refractive index": {"bar": "missed, with an error in a change of 4.1% among films, against a bar of 3.5% and 19% for predicting no change", "least_change_taken_as_resolved": "7%"}, "dielectric constant κ": {"bar": "missed, with an error in a change of 37% (45% among films), against a bar of 15% and 90% for predicting no change", "least_change_taken_as_resolved": "57%"}, "mean bond length": {"bar": "missed, with an error in a change of 2.7% among films, against a bar of 2% and 22% for predicting no change", "least_change_taken_as_resolved": "4%"}, "mean coordination number": {"bar": "missed, with an error in a change of 13% (15% among films), against a bar of 10% and 69% for predicting no change", "least_change_taken_as_resolved": "17%"}}}, "density_g_per_cm3": {"mean": 5.793, "standard_error": 0.069, "cells": 6}, "youngs_modulus_gpa": {"mean": 97.191, "standard_error": 4.634, "cells": 6}, "refractive_index": {"mean": 2.0, "standard_error": 0.005, "cells": 4}, "static_dielectric_constant": {"mean": 13.574, "standard_error": 0.497, "cells": 4}, "tauc_gap_ev": {"mean": 2.678, "standard_error": 0.035, "cells": 4}, "mean_coordination": {"mean": 5.327, "standard_error": 0.041, "cells": 6}, "mean_bond_length_angstrom": {"mean": 2.037, "standard_error": 0.003, "cells": 6}, "formation_energy_ev_per_atom": {"mean": -2.055, "standard_error": 0.005, "cells": 6}, "reuss_lower_bound_on_youngs_modulus_gpa": 74.738, "neighbours": {"In": {"O": {"number": 5.704, "median_distance_angstrom": 2.159}}, "O": {"In": {"number": 1.596, "median_distance_angstrom": 2.159}, "Si": {"number": 0.531, "median_distance_angstrom": 1.632}, "Sn": {"number": 0.909, "median_distance_angstrom": 2.057}}, "Si": {"O": {"number": 4.02, "median_distance_angstrom": 1.632}}, "Sn": {"O": {"number": 5.754, "median_distance_angstrom": 2.057}}}, "spectrum": {"note": "Near and below the gap it includes the defect states that so fast a quench leaves.", "photon_energy_ev": [1.7, 2.2, 2.7, 3.2, 3.7, 4.2, 4.7, 5.2, 5.7], "epsilon_2": [0.0, 0.0, 0.009, 0.102, 0.372, 0.659, 0.979, 1.19, 1.429]}, "notes_on_the_results": {"remarks": ["HSE06's highest filled and lowest empty levels at Γ, which may be a defect's, lie 2.76, 2.37, 2.73, 2.61 eV apart in the cells. It puts the six levels on each side of the gap 1.13 eV further apart, on average, than r²SCAN does.", "Tauc's line is fitted to the cells' mean r²SCAN spectrum of independent electrons, raised by that much, where α is 30,000 to 200,000 cm⁻¹. α first reaches 10,000 cm⁻¹ at 3.30 eV and 100,000 cm⁻¹ at 4.65 eV.", "The cells' own indices are 1.992, 1.988, 2.010, 2.008, and those cells' mean density is 5.874 g/cm³."]}, "run_times": ["r²SCAN response to a field in our DFT code, 4 runs (99 to 102 atoms): 27 to 29 s each on one H100."]}